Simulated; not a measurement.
{"material": "amorphous Si₃₇Hf₃₆Zr₂₇ oxide", "family": "amorphous high-κ oxides", "design": {"base": "Hf", "second": "Zr", "second_percent": 27, "third": "Si", "third_percent": 37, "fourth": null, "fourth_percent": 0, "nitrogen": 0}, "nominal_atomic_percent": {"Hf": 12.0, "O": 66.67, "Si": 12.33, "Zr": 9.0}, "method": "The learned potential PET-MAD-S 1.6 cooled 6 melts of about 100 atoms (starting temperature 3900 to 4500 K) at 87 to 99 K/ps, with its pressure corrected to DFT's, to 45% of their starting temperature, and then to 300 K in a few ps. r²SCAN+rVV10 then relaxed each glass's atoms and volume at 0 K. Springs kept the hot anions from pairing. So fast a quench leaves more disorder than a real glass has, and the composition may really crystallise or unmix. VASP then calculated the cells in r²SCAN+rVV10 at one k-point, without spin. A cell counts as relaxed if no force is over 0.15 eV/Å. A learned potential proposes how the ions follow a strain or a field, and directions in which it slides are pinned. That can leave one cell's modulus a fifth too high. The moduli are Voigt's averages, an upper bound. Neighbours are counted within 1.32 times the cation's usual distance to its three nearest anions, and their means are over the cations. The mean bond length averages each kind of bond's median. The formation energy is from the elements' crystals and molecules, whose runs had their own cutoff and k-meshes, with no correction. The electrons' responses are plain r²SCAN's. The spectrum is of independent electrons on a finer mesh, with the empty bands raised by HSE06's shift. Tauc's line is fitted where α is 30,000 to 200,000 per cm, and no gap is given where it ends well below the cells' lowest transitions. The index is at 633 nm, from ε∞ in a finite field, with that spectrum's dispersion.", "check_against_measurements": {"summary": "Against measurements on dense films and bulk glasses of oxides and oxynitrides, this method's mean error, and its root-mean-square error in a change, were: density 1% low and 5% (45 cases); Young's modulus 18% low and 21% (29 cases); index 1% high and 3% (34 cases); dielectric constant κ 3% low and 37% (76 cases); Tauc gap 13% low and 23% (31 cases, and 1 with no value). Over amorphous materials of all sorts, they were 1% high and 2% for 50 bond lengths, and 1% high and 13% for 53 coordination numbers. No formation energy or thermal conductivity was compared.", "properties": {"density": {"bar": "met", "least_change_taken_as_resolved": "12%"}, "Young's modulus": {"bar": "missed, with an error in a change of 21% (23% among films), against a bar of 11% and 64% for predicting no change", "least_change_taken_as_resolved": "26%"}, "refractive index": {"bar": "missed, with an error in a change of 4.1% among films, against a bar of 3.5% and 19% for predicting no change", "least_change_taken_as_resolved": "7%"}, "dielectric constant κ": {"bar": "missed, with an error in a change of 37% (45% among films), against a bar of 15% and 90% for predicting no change", "least_change_taken_as_resolved": "57%"}, "Tauc gap": {"bar": "missed, with an error in a change of 23%, against a bar of 9% and 39% for predicting no change", "least_change_taken_as_resolved": "26%"}, "mean bond length": {"bar": "missed, with an error in a change of 2.7% among films, against a bar of 2% and 22% for predicting no change", "least_change_taken_as_resolved": "4%"}, "mean coordination number": {"bar": "missed, with an error in a change of 13% (15% among films), against a bar of 10% and 69% for predicting no change", "least_change_taken_as_resolved": "17%"}}}, "density_g_per_cm3": {"mean": 5.623, "standard_error": 0.083, "cells": 6}, "youngs_modulus_gpa": {"mean": 107.046, "standard_error": 5.086, "cells": 6}, "refractive_index": {"mean": 1.904, "standard_error": 0.011, "cells": 4}, "static_dielectric_constant": {"mean": 13.408, "standard_error": 0.416, "cells": 4}, "tauc_gap_ev": {"mean": 5.379, "standard_error": 0.068, "cells": 4}, "mean_coordination": {"mean": 5.385, "standard_error": 0.037, "cells": 6}, "mean_bond_length_angstrom": {"mean": 1.978, "standard_error": 0.005, "cells": 6}, "formation_energy_ev_per_atom": {"mean": -3.385, "standard_error": 0.007, "cells": 6}, "reuss_lower_bound_on_youngs_modulus_gpa": 95.918, "neighbours": {"Hf": {"O": {"number": 6.181, "median_distance_angstrom": 2.101}}, "O": {"Hf": {"number": 1.112, "median_distance_angstrom": 2.101}, "Si": {"number": 0.75, "median_distance_angstrom": 1.632}, "Zr": {"number": 0.83, "median_distance_angstrom": 2.124}}, "Si": {"O": {"number": 4.054, "median_distance_angstrom": 1.632}}, "Zr": {"O": {"number": 6.148, "median_distance_angstrom": 2.124}}}, "spectrum": {"note": "Near and below the gap it includes the defect states that so fast a quench leaves.", "photon_energy_ev": [4.4, 4.9, 5.4, 5.9, 6.4, 6.9, 7.4, 7.9, 8.4], "epsilon_2": [0.0, 0.001, 0.036, 0.281, 0.831, 1.859, 2.803, 3.483, 3.824]}, "notes_on_the_results": {"remarks": ["HSE06's highest filled and lowest empty levels at Γ, which may be a defect's, lie 5.17, 5.13, 4.80, 5.18 eV apart in the cells. It puts the six levels on each side of the gap 1.17 eV further apart, on average, than r²SCAN does.", "Tauc's line is fitted to the cells' mean r²SCAN spectrum of independent electrons, raised by that much, where α is 30,000 to 200,000 cm⁻¹. α first reaches 10,000 cm⁻¹ at 5.60 eV and 100,000 cm⁻¹ at 6.35 eV.", "The cells' own indices are 1.905, 1.931, 1.877, 1.900, and those cells' mean density is 5.708 g/cm³."]}, "run_times": ["melt and quench on the learned potential PET-MAD-S 1.6 (with VASP's single points, to correct its pressure), 6 runs (99 to 102 atoms): 6,014 to 6,868 s each on 4 vCPUs (AMD EPYC).", "r²SCAN+rVV10 relaxation in VASP, 6 runs (99 to 102 atoms): 205 to 363 s each on 16 vCPUs (AMD EPYC, Intel Xeon).", "r²SCAN response to a field in VASP, 4 runs (99 to 102 atoms): 713 to 1,386 s each on 16 vCPUs (AMD EPYC, Intel Xeon).", "r²SCAN+rVV10 force constants in VASP, 4 runs (99 to 102 atoms): 366 to 1,478 s each on 16 vCPUs (AMD EPYC).", "r²SCAN+rVV10 elastic constants in VASP, 6 runs (99 to 102 atoms): 659 to 1,169 s each on 16 vCPUs (AMD EPYC, Intel Xeon).", "HSE06 levels in VASP, 4 runs (99 to 102 atoms): 84 to 389 s each on 16 vCPUs (AMD EPYC).", "r²SCAN optical spectrum in VASP, 4 runs (99 to 102 atoms): 334 to 782 s each on 16 vCPUs (Intel Xeon)."]}